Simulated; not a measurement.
{"conductor": "W (bcc)", "space_group": "Im-3m (229)", "shape": "a free-standing wire along [110]", "atoms_in_the_bare_cut's_repeat": "W4", "nominal_diameter_nm_at_r²SCAN's_lattice": 0.43, "series": ["The wires of W (bcc) along [110]"], "about": "The ballistic conductance counts the channels that are open along the current, with the atoms at rest. It's the most that this perfect periodic structure could pass, with ideal contacts, and isn't a resistivity: a real line conducts far less once it's longer than a mean free path, and roughness can scatter its surface's states most.", "method": "Plane-wave PAW DFT in VASP, in r²SCAN, PBEsol, RPBE and PBEsol+SOC, at 450 eV, with the datasets W_sv, about 11 Å of vacuum and no dipole correction. The structure is r²SCAN's, and in PBEsol and RPBE it's scaled evenly to that method's own bulk volume, without being relaxed again. PBEsol+SOC adds spin–orbit coupling to PBEsol's converged potential, without further self-consistency. The self-consistent run, which gives the work function, has a Gaussian smearing of 0.06 eV, and k-points that span 60 Å or more. In its fixed potential we took the bands and their slopes at 69 k-points in r²SCAN, on a mesh that is 10 times as fine near the Fermi level. Our own script then continued each level linearly across its cell of that mesh, found the chemical potential at 300 K, and averaged the number of open channels over the electrons' energies. The bulk's values are calculated likewise, along the same direction. The nominal diameter and cross-section are those of a cylinder that holds the conductor's atoms at the bulk's mean volume for an atom. The excess energy is at 0 K, over as much of the bulk crystal as its atoms make. 1 fΩ m² is 10⁻¹⁵ Ω m², and one quantum is 77.5 µS.", "structure_found_by": "Of the round cuts of about this diameter through the crystal, we took the one that breaks the fewest bonds for its girth, by a count of bonds and not by DFT. It keeps r²SCAN's bulk lattice along its axis, in the shortest repeat. PBEsol relaxed all its atoms, both as cut and from a shaken start with no symmetry. The shaken one ended no lower, to within 4 meV, so r²SCAN then relaxed the other. Longer repeats and other packings weren't searched, so it needn't be the lowest form, and a real wire might reconstruct or break up. r²SCAN's relaxation has 0.1 eV of smearing, and k-points that span 40 Å or more. With those it also tried a start with parallel moments and one with mixed signs. No moment of 0.1 μB stayed that lowers the cell by 3 meV, so the final runs start with no spin. r²SCAN was also searched again with its final run's settings, from parallel and mixed moments, and the lowest settled state is taken if it's over 3 meV lower, in that method alone and with no further relaxation.", "tests": "Our sums gave free electrons' exact conductance within 1% in one, two and three dimensions, but they can miscount at a node or a small gap, usually upwards, unless the mesh there is very fine. Several metals' bulk conductances are within about 1% of those that a second code, our DFT code, gave by another method, and CoSi's and CuAl2's within 3%. A finer mesh moved most tested bulks' by at most about 1%. In six wires, of Cu, Ru, Mo, NiAl, CoSi and NbAs, a cutoff of 600 eV, 5 Å more vacuum or denser k-points in the self-consistent run moved r²SCAN's conductance by at most 1.3%, its excess energy by 0.2% and its work function by 0.09 eV (2%). Two other settings matter more. ", "lab_check": "The conductance hasn't been checked against measurements. The work functions missed our check, on 24 clean faces of ten elements, in films of 1.5 nm or more, against Derry, Kern and Worth's recommended values (as arXiv:1902.07811 quotes them). On average r²SCAN's were 0.28 eV (5.9%) off, PBEsol's 0.20 eV (4.2%) and RPBE's 0.41 eV (8.7%), mostly too low, where our mark was 5%. Their changes between faces were 38 to 43% off, against a mark of 35%, though about 89% had the right sign.", "results": {"r²SCAN": {"ballistic_conductance_along": {"[110]": {"in_quanta_of_2e2_over_h": 3.0, "per_area_of_the_cross_section_per_fOhm_m2": 1.63, "the_bulk's_per_fOhm_m2": 0.791, "over_the_bulk's": 2.06, "quanta_with_the_chemical_potential_shifted_by_eV": {"-0.2": 3.01, "-0.1": 3.0, "+0.1": 2.99, "+0.2": 2.95}, "conductivity_over_the_bulk's_if_all_states_had_one_lifetime": 1.48}}, "density_of_states_at_the_chemical_potential_per_eV_and_atom_of_the_conductor": 0.7, "the_bulk's_density_of_states": 0.37, "work_function_eV": 3.74, "excess_energy_eV_per_atom": 3.348, "excess_energy_per_nominal_surface_J_m2": 3.58}, "PBEsol": {"lengths_scaled_by": 0.9949, "ballistic_conductance_along": {"[110]": {"in_quanta_of_2e2_over_h": 3.02, "per_area_of_the_cross_section_per_fOhm_m2": 1.66, "the_bulk's_per_fOhm_m2": 0.907, "over_the_bulk's": 1.83, "quanta_with_the_chemical_potential_shifted_by_eV": {"-0.2": 3.02, "-0.1": 3.0, "+0.1": 3.53, "+0.2": 4.02}, "conductivity_over_the_bulk's_if_all_states_had_one_lifetime": 1.22}}, "density_of_states_at_the_chemical_potential_per_eV_and_atom_of_the_conductor": 0.839, "the_bulk's_density_of_states": 0.442, "work_function_eV": 3.8, "excess_energy_eV_per_atom": 3.454, "excess_energy_per_nominal_surface_J_m2": 3.73}, "RPBE": {"lengths_scaled_by": 1.008, "ballistic_conductance_along": {"[110]": {"in_quanta_of_2e2_over_h": 3.0, "per_area_of_the_cross_section_per_fOhm_m2": 1.61, "the_bulk's_per_fOhm_m2": 0.819, "over_the_bulk's": 1.96, "quanta_with_the_chemical_potential_shifted_by_eV": {"-0.2": 3.04, "-0.1": 3.0, "+0.1": 3.15, "+0.2": 3.88}, "conductivity_over_the_bulk's_if_all_states_had_one_lifetime": 1.36}}, "density_of_states_at_the_chemical_potential_per_eV_and_atom_of_the_conductor": 0.81, "the_bulk's_density_of_states": 0.428, "work_function_eV": 3.61, "excess_energy_eV_per_atom": 2.964, "excess_energy_per_nominal_surface_J_m2": 3.11}, "PBEsol+SOC": {"lengths_scaled_by": 0.9949, "ballistic_conductance_along": {"[110]": {"in_quanta_of_2e2_over_h": 3.0, "per_area_of_the_cross_section_per_fOhm_m2": 1.65, "the_bulk's_per_fOhm_m2": 0.824, "over_the_bulk's": 2.01, "quanta_with_the_chemical_potential_shifted_by_eV": {"-0.2": 3.0, "-0.1": 3.0, "+0.1": 3.16, "+0.2": 3.37}, "conductivity_over_the_bulk's_if_all_states_had_one_lifetime": 1.19}}, "density_of_states_at_the_chemical_potential_per_eV_and_atom_of_the_conductor": 0.865, "the_bulk's_density_of_states": 0.411}}, "agreement_on_the_conductance_per_area": {"[110]": {"range_across_methods_as_percent_of_their_mean": 3, "it_is": "above the bulk's in every method"}}, "inside_the_wire": {"about": "In r²SCAN. The shares of the conductance along [110] weigh each state by its projections on the atoms' spheres, which favour d orbitals.", "a_bond_joins_atoms_of_the_ideal_cut_within_A": 3.3, "percent_of_the_bulk's_bonds_lost": 64, "mean_change_in_a_bond's_length_percent": -9.0, "widest_distance_across_between_nuclei_A": 2.2, "percent_of_atoms_that_lost_a_bond": 100, "percent_of_the_conductance_on_those": 100}, "structure_in_r²SCAN": {"repeat_A": [[4.487, 0.0, 0.0]], "currents'_directions": {"[110]": [1.0, 0.0, 0.0]}, "atoms_A": [["W", 0.0, 4.22, 5.138], ["W", 2.244, 2.63, 5.138], ["W", 2.244, 4.22, 6.727], ["W", 0.0, 2.63, 6.727]]}, "run_times": ["r²SCAN relaxation of a bulk crystal, in VASP, 2 runs (1 atoms): 13 to 32 s each on 16 vCPUs (AMD EPYC, Intel Xeon).", "r²SCAN bands of a bulk crystal, in VASP (1 atoms): 272 s on 16 vCPUs (AMD EPYC).", "PBEsol relaxation of a bulk crystal, in VASP, 2 runs (1 atoms): 5 to 12 s each on 16 vCPUs (AMD EPYC).", "PBEsol bands of a bulk crystal, in VASP (1 atoms): 67 s on 16 vCPUs (Intel Xeon).", "RPBE relaxation of a bulk crystal, in VASP, 2 runs (1 atoms): 11 to 16 s each on 16 vCPUs (AMD EPYC, Intel Xeon).", "RPBE bands of a bulk crystal, in VASP (1 atoms): 48 s on 16 vCPUs (Intel Xeon).", "PBEsol bands with spin–orbit coupling of a bulk crystal, in VASP (1 atoms): 193 s on 16 vCPUs (Intel Xeon).", "PBEsol relaxation of a wire, in VASP, 2 runs (4 atoms): 64 to 67 s each on 16 vCPUs (AMD EPYC, Intel Xeon).", "r²SCAN relaxation of a wire, in VASP (4 atoms): 26 s on 16 vCPUs (AMD EPYC).", "r²SCAN single point of a wire, in VASP, 4 runs (4 atoms): 101 to 729 s each on 16 vCPUs (Intel Xeon).", "r²SCAN bands of a wire, in VASP (4 atoms): 354 s on 16 vCPUs (AMD EPYC).", "r²SCAN single point of a bulk crystal, in VASP (1 atoms): 56 s on 16 vCPUs (AMD EPYC).", "PBEsol bands of a wire, in VASP (4 atoms): 123 s on 16 vCPUs (Intel Xeon).", "PBEsol single point of a bulk crystal, in VASP (1 atoms): 30 s on 16 vCPUs (Intel Xeon).", "RPBE bands of a wire, in VASP (4 atoms): 110 s on 16 vCPUs (AMD EPYC).", "RPBE single point of a bulk crystal, in VASP (1 atoms): 32 s on 16 vCPUs (AMD EPYC).", "PBEsol bands with spin–orbit coupling of a wire, in VASP (4 atoms): 672 s on 16 vCPUs (AMD EPYC)."]}